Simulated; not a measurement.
{"material": "amorphous Ho₀.₉Ca₀.₁O₁.₄₅ on GaN", "family": "amorphous insulators on GaN and silicon carbide", "design": {"channel": "GaN", "host": "Ho", "guest": "Ca", "share": 0.1, "nitrogen": 0}, "what": "one cell of amorphous Ho₀.₉Ca₀.₁O₁.₄₅", "formula": "Ca4Ho36O58", "method": "Quenched from the melt with the learned potential PET-MAD, which also gave the vibrations, and relaxed with its cell in r²SCAN (our DFT code). The gap with vibrations is from one snapshot, so its difference from the gap at rest is noisy. A gap is at Γ. It passes over one filled level for every 20 anions, and up to as many empty ones that are spread over fewer than ten atoms. The optical permittivity is from r²SCAN in VASP.", "check_against_measurements": {"summary": "Barriers for holes were compared with 18 photoemission values from three groups, mostly of simple oxides on GaN. A change of insulator within one group's values was 0.63 eV off, against 1.03 eV for predicting no change, but among the metal oxides alone it was hardly better than predicting no change. Barriers for electrons failed the same check (1.6 eV off, no better than no change), and oxynitrides, the interface's own dipole and the other properties are unchecked.", "properties": {"barrier for holes": {"bar": "missed, with an error in a change of 0.63 eV, where 0.5 was allowed and predicting no change gives 1.03", "least_change_taken_as_resolved": "0.65 eV"}}, "failed": {"barrier for electrons": "an error in a change of 1.63 eV, against a bar of 0.50 and 1.60 for predicting no change"}}, "known_limit": "Against 12 measured cases on GaN and SiC, ten of this method's conduction edges were within about 0.8 eV, as often high as low. MgO's was about 3 eV too low, and that of an oxide of Al and Ti 1.5 eV too high. So a change in the barrier for electrons between insulators was no better than predicting none. Where our DFT code holds a lanthanide's 4f shell in the core, it uses pslibrary's PAW files with an added f projector. That projector was set by agreement with VASP, so a repeat in VASP isn't wholly independent.", "caveats": ["The learned potential treated Ho as Y. DFT has Ho with its 4f shell in the core, so the edges leave out any 4f levels.", "By our own rule, a cell is partly crystallised if its cations' strongest Bragg peak is over half a perfect crystal's. Glassy ones have 0.15 to 0.4 of it, and some lie between.", "The hybrid's gaps of these glasses can miss those of real films by about 2 eV either way. Silica's is 9.9 eV against a measured 8.9 (Afanas'ev and Stesmans, 2000), and MgO's barriers on GaN are 2.3 eV for holes and 0.1 for electrons, against a measured 1.2 and 2.8 (Supardan and colleagues, 2019)."], "quench_ps": 13.8, "partly_crystallised": true, "density_g_cm3": 8.01, "optical_permittivity_zz": 3.785, "gap_ev": {"r2scan": 3.958, "hse06": 4.923, "dielectric_dependent_pbe0": 5.78, "dielectric_dependent_pbe0_with_vibrations": 5.433}, "cations": {"Ca": {"anions_around": 5.5, "median_bond_angstrom": 2.331}, "Ho": {"anions_around": 6.139, "median_bond_angstrom": 2.264}}, "largest_force_left_ev_angstrom": 0.013, "structure_from_learned_potential": {"lattice_angstrom": [[11.499, 0.0, 0.0], [0.0, 11.499, 0.0], [0.0, 0.0, 11.499]], "sites_fractional": [["O", 0.7814, 0.5518, 0.6163], ["Ho", 0.2969, 0.124, 0.4303], ["Ho", 0.9166, 0.349, 0.0908], ["O", 0.4782, 0.5782, 0.8518], ["Ho", 0.3693, 0.9089, 0.2159], ["Ho", 0.2211, 0.6438, 0.415], ["O", 0.3885, 0.5599, 0.0989], ["O", 0.1671, 0.5432, 0.9863], ["Ho", 0.5673, 0.1501, 0.3296], ["O", 0.3408, 0.7234, 0.2875], ["O", 0.9984, 0.496, 0.7168], ["O", 0.0083, 0.2282, 0.2152], ["O", 0.9584, 0.2567, 0.4603], ["O", 0.7325, 0.305, 0.0937], ["Ho", 0.7143, 0.8961, 0.2721], ["Ho", 0.0191, 0.6064, 0.8794], ["O", 0.1809, 0.0023, 0.5331], ["O", 0.8428, 0.7028, 0.4383], ["O", 0.5658, 0.9978, 0.6274], ["Ho", 0.427, 0.7585, 0.9323], ["Ho", 0.4073, 0.1368, 0.9709], ["Ho", 0.666, 0.608, 0.7682], ["O", 0.2918, 0.7499, 0.7932], ["O", 0.0417, 0.7741, 0.9726], ["O", 0.427, 0.3324, 0.9956], ["Ho", 0.9273, 0.6341, 0.2919], ["O", 0.6521, 0.5678, 0.1139], ["O", 0.1835, 0.2594, 0.5155], ["O", 0.3741, 0.0857, 0.1417], ["Ho", 0.8762, 0.3583, 0.7966], ["O", 0.0239, 0.7475, 0.728], ["Ho", 0.07, 0.1451, 0.8876], ["O", 0.4405, 0.9979, 0.3745], ["Ho", 0.2132, 0.6525, 0.1342], ["O", 0.0752, 0.747, 0.25], ["O", 0.6048, 0.7822, 0.878], ["O", 0.2788, 0.4689, 0.7416], ["Ho", 0.4883, 0.8681, 0.5118], ["Ca", 0.1958, 0.8906, 0.922], ["O", 0.595, 0.133, 0.8979], ["Ho", 0.5129, 0.6547, 0.2271], ["Ho", 0.0561, 0.9116, 0.3952], ["Ho", 0.72, 0.7372, 0.0267], ["O", 0.8816, 0.4531, 0.2554], ["Ho", 0.3264, 0.4748, 0.9165], ["Ho", 0.4583, 0.4064, 0.4561], ["O", 0.6927, 0.4222, 0.8233], ["Ho", 0.1474, 0.4107, 0.6301], ["O", 0.0918, 0.7601, 0.502], ["O", 0.7008, 0.0311, 0.411], ["Ho", 0.9547, 0.6382, 0.588], ["Ho", 0.6865, 0.4137, 0.2453], ["O", 0.5862, 0.5308, 0.3635], ["O", 0.4579, 0.2219, 0.4816], ["O", 0.2469, 0.2529, 0.285], ["O", 0.2192, 0.2082, 0.9845], ["Ho", 0.1705, 0.1256, 0.158], ["Ho", 0.5877, 0.9584, 0.8063], ["O", 0.3082, 0.5088, 0.5118], ["Ho", 0.0527, 0.1351, 0.5925], ["O", 0.501, 0.3371, 0.2615], ["O", 0.8276, 0.7533, 0.1842], ["Ho", 0.3932, 0.611, 0.6661], ["O", 0.5943, 0.7817, 0.378], ["Ca", 0.6013, 0.4244, 0.9894], ["O", 0.9219, 0.4617, 0.9489], ["Ho", 0.0922, 0.3526, 0.3535], ["Ho", 0.7508, 0.0593, 0.5923], ["Ho", 0.6676, 0.6415, 0.4909], ["Ca", 0.5914, 0.3033, 0.7109], ["Ho", 0.1803, 0.8406, 0.6535], ["Ho", 0.9115, 0.8667, 0.8314], ["O", 0.768, 0.2439, 0.6542], ["O", 0.9272, 0.0251, 0.504], ["O", 0.0805, 0.9903, 0.7717], ["O", 0.5405, 0.4698, 0.6115], ["Ho", 0.3452, 0.3753, 0.1724], ["O", 0.0534, 0.5148, 0.4696], ["O", 0.4063, 0.9588, 0.8874], ["Ho", 0.8642, 0.1403, 0.3394], ["O", 0.079, 0.0127, 0.0329], ["O", 0.0484, 0.2621, 0.7351], ["O", 0.8226, 0.6884, 0.8649], ["O", 0.2971, 0.8101, 0.0649], ["Ca", 0.8155, 0.3714, 0.5132], ["O", 0.2009, 0.4973, 0.2608], ["O", 0.7777, 0.9694, 0.7532], ["O", 0.6817, 0.0702, 0.1869], ["O", 0.901, 0.2131, 0.9424], ["Ho", 0.9738, 0.8746, 0.1167], ["O", 0.3292, 0.7603, 0.5491], ["O", 0.5626, 0.8147, 0.1356], ["Ho", 0.7436, 0.1153, 0.015], ["O", 0.8179, 0.9227, 0.0033], ["O", 0.5652, 0.7182, 0.6299], ["O", 0.9135, 0.9676, 0.2726], ["O", 0.1983, 0.9899, 0.2899], ["O", 0.7178, 0.2736, 0.3732]]}, "structure_after_r2scan": {"lattice_angstrom": [[10.985, 0.097, 0.157], [0.097, 11.253, 0.028], [0.157, 0.028, 11.785]], "sites_fractional": [["O", 0.7916, 0.555, 0.626], ["Ho", 0.2794, 0.1263, 0.4246], ["Ho", 0.9337, 0.3405, 0.0843], ["O", 0.5018, 0.5541, 0.8171], ["Ho", 0.3785, 0.9087, 0.2073], ["Ho", 0.2243, 0.6667, 0.4168], ["O", 0.4038, 0.5598, 0.105], ["O", 0.2211, 0.5637, 0.953], ["Ho", 0.5509, 0.151, 0.3186], ["O", 0.3387, 0.7247, 0.2779], ["O", 0.029, 0.5008, 0.7147], ["O", 0.993, 0.2189, 0.2185], ["O", 0.9328, 0.2736, 0.4557], ["O", 0.7391, 0.3082, 0.084], ["Ho", 0.7163, 0.8916, 0.288], ["Ho", 0.0344, 0.6185, 0.8791], ["O", 0.1627, 0.0169, 0.5401], ["O", 0.8473, 0.7021, 0.4417], ["O", 0.5431, 0.0037, 0.6413], ["Ho", 0.4048, 0.6676, 0.9361], ["Ho", 0.4094, 0.1438, 0.9713], ["Ho", 0.6835, 0.6202, 0.7767], ["O", 0.3054, 0.7473, 0.7853], ["O", 0.0674, 0.7499, 0.0098], ["O", 0.4144, 0.3381, 0.948], ["Ho", 0.9351, 0.632, 0.2958], ["O", 0.6595, 0.5729, 0.1109], ["O", 0.1626, 0.2687, 0.5016], ["O", 0.3767, 0.0917, 0.1407], ["Ho", 0.8955, 0.3548, 0.7988], ["O", 0.027, 0.7499, 0.7359], ["Ho", 0.0824, 0.1324, 0.8904], ["O", 0.4327, 0.9965, 0.3666], ["Ho", 0.211, 0.6594, 0.131], ["O", 0.0838, 0.7519, 0.2657], ["O", 0.581, 0.7645, 0.9009], ["O", 0.3161, 0.4323, 0.7233], ["Ho", 0.4937, 0.8853, 0.5076], ["Ca", 0.2133, 0.8823, 0.9225], ["O", 0.5928, 0.0871, 0.9236], ["Ho", 0.5212, 0.6556, 0.2324], ["Ho", 0.0477, 0.9196, 0.4063], ["Ho", 0.7176, 0.7471, 0.037], ["O", 0.8941, 0.4508, 0.2418], ["Ho", 0.2209, 0.3918, 0.8817], ["Ho", 0.466, 0.4051, 0.4375], ["O", 0.7124, 0.4273, 0.8313], ["Ho", 0.172, 0.4191, 0.6062], ["O", 0.0926, 0.7733, 0.516], ["O", 0.6785, 0.0256, 0.4272], ["Ho", 0.9636, 0.6401, 0.5896], ["Ho", 0.6943, 0.4113, 0.2382], ["O", 0.6006, 0.532, 0.3567], ["O", 0.441, 0.2231, 0.4641], ["O", 0.2394, 0.2598, 0.2815], ["O", 0.198, 0.2435, 0.0095], ["Ho", 0.1661, 0.1268, 0.1659], ["Ho", 0.5462, 0.9368, 0.8105], ["O", 0.318, 0.5219, 0.5041], ["Ho", 0.0227, 0.162, 0.5924], ["O", 0.4954, 0.3434, 0.2398], ["O", 0.8325, 0.7524, 0.1893], ["Ho", 0.4014, 0.621, 0.6595], ["O", 0.594, 0.7746, 0.3883], ["Ca", 0.596, 0.4315, 0.9917], ["O", 0.004, 0.4352, 0.9389], ["Ho", 0.073, 0.3597, 0.3443], ["Ho", 0.7354, 0.0521, 0.6055], ["Ho", 0.6688, 0.6351, 0.4972], ["Ca", 0.5143, 0.3701, 0.75], ["Ho", 0.1802, 0.8575, 0.6577], ["Ho", 0.9027, 0.8734, 0.8328], ["O", 0.8266, 0.2209, 0.6685], ["O", 0.9123, 0.033, 0.5052], ["O", 0.0663, 0.9813, 0.7827], ["O", 0.5637, 0.4612, 0.5828], ["Ho", 0.3299, 0.381, 0.1496], ["O", 0.0648, 0.5301, 0.4582], ["O", 0.354, 0.0138, 0.8583], ["Ho", 0.8464, 0.1414, 0.3461], ["O", 0.0966, 0.0085, 0.0364], ["O", 0.0939, 0.2665, 0.7508], ["O", 0.835, 0.6873, 0.8853], ["O", 0.3238, 0.8048, 0.0555], ["Ca", 0.7684, 0.3627, 0.5397], ["O", 0.1746, 0.4918, 0.2238], ["O", 0.7521, 0.9302, 0.7442], ["O", 0.6989, 0.0775, 0.2032], ["O", 0.9069, 0.2037, 0.9377], ["Ho", 0.9813, 0.876, 0.127], ["O", 0.3333, 0.7725, 0.5455], ["O", 0.5753, 0.8299, 0.1628], ["Ho", 0.7468, 0.1096, 0.0263], ["O", 0.8306, 0.924, 0.0065], ["O", 0.5719, 0.723, 0.6367], ["O", 0.9109, 0.9654, 0.281], ["O", 0.1923, 0.9935, 0.2954], ["O", 0.6928, 0.279, 0.377]]}, "run_times": ["r²SCAN and HSE06 on the channel's crystal in our DFT code (4 atoms): 11 s on 16 vCPUs (Intel Xeon).", "melt, quench and vibrations of the glass with PET-MAD, 6 runs (98 atoms): 780 to 1,859 s each on 4 vCPUs (AMD EPYC, Intel Xeon).", "r²SCAN relaxation of the glass in our DFT code, 6 runs (98 atoms): 123 to 684 s each on 16 vCPUs (AMD EPYC).", "levels of the glass in our DFT code, once with HSE06 and twice with dielectric-dependent PBE0, 6 runs (98 atoms): 219 to 588 s each on 16 vCPUs (AMD EPYC, Intel Xeon).", "melt and quench of the insulator on the channel with PET-MAD, 10 runs (280 atoms): 613 to 1,698 s each on 16 vCPUs (AMD EPYC, Intel Xeon).", "r²SCAN relaxation of the stack in our DFT code, 10 runs (370 atoms): 505 to 1,003 s each on 16 vCPUs (AMD EPYC, Intel Xeon)."]}